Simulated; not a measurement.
{"formula": "La2RuCu3Ge4", "space_group": "P-4m2", "property": "Mössbauer parameters", "of": {"nucleus": "99Ru"}, "method": {"name": "r²SCAN", "program": "dft", "known_error": "In our tests its isomer shifts missed 11 measured ones by 0.06 mm/s on average, of a range of 1.9."}, "notes": ["The parameters are for atoms at rest. Velocities are for the γ ray of 89.4 keV. The coupling is eQVzz, for the excited level's tabulated quadrupole moment Q of +231 mb (Stone, IAEA, INDC(NDS)-0833, 2021).", "The hyperfine field rests on the calculated magnetic order, leaves out its orbital and dipolar parts, which can be as large, and isn't given as a value. In our tests on two oxides, with parallel spins, it was 0.9 and 2.9 times the measured one.", "The isomer shift is against Ru metal, from the density at the nucleus by a straight line that is fitted to the measured shifts of 11 sites. Four of those are complex ions, which we calculated in salts of our own choice. We haven't compared this nucleus's calculated couplings with measured ones.", "The gradients are those of the magnetic state, whose order, uneven filling of the orbitals or slight distortion can give a site a gradient or an asymmetry that the structure's symmetry forbids."], "caution": "The crystal's structure or ground state is in some doubt; see the notes after the results.", "values": {"sites": {"Ru": {"isomer_shift_mm_per_s": -0.38, "quadrupole_coupling_mm_per_s": -0.46, "Vzz_1e21_V_per_m2": -5.96, "asymmetry": 0, "Vzz_axis": "along c", "contact_hyperfine_field_T": null}}}, "structure": {"cell": {"a": 4.243, "c": 10.107}, "sites": [["La", "2g", 0, 0.5, 0.2526], ["Ru", "1a", 0, 0, 0], ["Cu", "1b", 0.5, 0.5, 0], ["Cu", "2g", 0, 0.5, 0.6265], ["Ge", "1c", 0.5, 0.5, 0.5], ["Ge", "1d", 0, 0, 0.5], ["Ge", "2g", 0, 0.5, 0.8717]], "relaxed_in": "r²SCAN", "starting_structure": "a calculated one from the Alexandria database"}, "ground_state": {"method": "r²SCAN", "program": "dft", "energy_above_hull_meV_per_atom": 88, "magnetic_order": "antiferromagnetic"}, "notes_on_the_results": {"notes": ["At Ru the calculation gives a contact hyperfine field of size 11.7 T.", "By Löwdin's projections, Ru's d orbitals hold 7.46 electrons, and dxy + dx²−y² − (dxz + dyz)/2 − dz² is −0.14, with z along the axis of Vzz. These counts move charge from anions to cations, so they compare only between sites with like neighbours, and to about 0.03 electron. A positive imbalance makes Vzz more positive, but uneven p orbitals, which aren't counted, often outweigh it.", "The remaining notes are on the crystal's structure and ground state.", "Only some starts reach its moments, and DFT often gives such a metal moments that the real one lacks, so this one's may not be real.", "The ground state leaves out spin–orbit coupling, which is strong on Ru, and can change or remove the moments, and with them the order and any gap."]}, "run_times": {"this_property": ["r²SCAN single point with electric field gradients, 2 runs (20 atoms, spin-polarised): 2.0 min (512 k-points) and 2.5 min (243 k-points) on 16 vCPUs.", "r²SCAN single point (20 atoms, 243 k-points, spin-polarised): 2.5 min on 16 vCPUs (Intel Xeon).", "Together these used 1.9 vCPU-hours."]}}